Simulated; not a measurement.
{"formula": "SrPdCuSb2", "space_group": "P4/nmm", "property": "plasma frequency and Fermi velocity", "method": {"name": "r²SCAN", "program": "The DFT code and BoltzTraP2 26.3.1", "known_error": "In our tests on 28 metals, its plasma frequencies missed the measured ones by 13% in the median and were mostly too high, most of all in the magnets Fe and FeSn, at 1.7 and 2.6 times the measured."}, "notes": ["BoltzTraP2 interpolated the bands from 3915 irreducible k-points. The sums over the Fermi surface are at 300 K, without spin–orbit coupling. The plasma frequency is Drude's, unscreened. All electrons are taken to have one mean free path λ, which isn't calculated. Correlations that make electrons heavier are left out."], "values": {"plasma_frequency_eV": 3.95, "rms_fermi_velocity_1e5_m_per_s": 6.24, "resistivity_times_mean_free_path_1e-16_ohm_m2": 20.8, "lowest_plasma_frequency_eV": 2.79, "highest_plasma_frequency_eV": 4.42, "resistivity_times_mean_free_path_along_best_axis_1e-16_ohm_m2": 17.2, "resistivity_times_mean_free_path_along_worst_axis_1e-16_ohm_m2": 36.0}, "structure": {"origin_choice": 2, "cell": {"a": 4.572, "c": 11.008}, "sites": [["Sr", "2c", 0.25, 0.25, 0.2397], ["Pd", "2c", 0.25, 0.25, 0.6318], ["Cu", "2a", 0.75, 0.25, 0], ["Sb", "2b", 0.75, 0.25, 0.5], ["Sb", "2c", 0.25, 0.25, 0.8743]], "relaxed_in": "r²SCAN", "starting_structure": "a calculated one, made by putting other elements into a structure from the Materials Project or the Crystallography Open Database and relaxing it with the learned potential PET-OMat"}, "ground_state": {"method": "r²SCAN", "program": "dft", "energy_above_hull_meV_per_atom": 10, "magnetic_order": "none"}, "notes_on_the_results": {"notes": ["The plasma frequency is 4.42 eV in the ab plane and 2.79 along c, with a root mean square of 3.95. On their own k-mesh, these sums have 0.35 states per eV and atom at the Fermi level.", "The resistivity times λ is 17.2 × 10⁻¹⁶ Ω m² in the ab plane and 36.0 along c, with a harmonic mean of 20.8."]}, "run_times": {"this_property": ["r²SCAN single point with band energies (10 atoms, 196 k-points, bands at 40 k-points): 22 s on 4 vCPUs (AMD EPYC).", "r²SCAN single point with band energies, 14 runs (10 atoms, 196 k-points): from 12 s (bands at 98 k-points) to 34 s (bands at 979 k-points) on 16 vCPUs (AMD EPYC), summing to 5.2 min.", "BoltzTraP2, band interpolation and Boltzmann transport, 5 runs (10 atoms): from 3 s (5 bands, 40 irreducible k-points) to 18 s (6 bands, 1,470 irreducible k-points) on 4 vCPUs (AMD EPYC), summing to 35 s.", "BoltzTraP2, band interpolation and Boltzmann transport (10 atoms, 6 bands, 3,915 irreducible k-points): 76 s on 32 vCPUs (AMD EPYC).", "Together these used 2.1 vCPU-hours."]}}